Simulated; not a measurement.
{"material": "amorphous Ta₇₄Hf₂₆ oxide", "family": "amorphous high-κ oxides", "design": {"base": "Ta", "second": "Hf", "second_percent": 26, "third": null, "third_percent": 0, "fourth": null, "fourth_percent": 0, "nitrogen": 0}, "nominal_atomic_percent": {"Hf": 7.72, "O": 70.33, "Ta": 21.96}, "method": "One cell of this glass, which learned potentials quenched from the melt and DFT then relaxed. One cell's values scatter about the glass's. Springs kept the hot anions from pairing. So fast a quench leaves more disorder than a real glass has, and the composition may really crystallise or unmix. VASP then calculated the cells in r²SCAN+rVV10 at one k-point, without spin. A cell counts as relaxed if no force is over 0.15 eV/Å. A learned potential proposes how the ions follow a strain or a field, and directions in which it slides are pinned. That can leave one cell's modulus a fifth too high. The moduli are Voigt's averages, an upper bound. Neighbours are counted within 1.32 times the cation's usual distance to its three nearest anions, and their means are over the cations. The mean bond length averages each kind of bond's median. The formation energy is from the elements' crystals and molecules, whose runs had their own cutoff and k-meshes, with no correction. The electrons' responses are plain r²SCAN's. The spectrum is of independent electrons on a finer mesh, with the empty bands raised by HSE06's shift. Tauc's line is fitted where α is 30,000 to 200,000 per cm, and no gap is given where it ends well below the cells' lowest transitions. The index is at 633 nm, from ε∞ in a finite field, with that spectrum's dispersion.", "check_against_measurements": {"summary": "Against measurements on dense films and bulk glasses of oxides and oxynitrides, this method's mean error, and its root-mean-square error in a change, were: density 1% low and 5% (45 cases); Young's modulus 18% low and 21% (29 cases); index 1% high and 3% (34 cases); dielectric constant κ 3% low and 37% (76 cases); Tauc gap 13% low and 23% (31 cases, and 1 with no value). Over amorphous materials of all sorts, they were 1% high and 2% for 50 bond lengths, and 1% high and 13% for 53 coordination numbers. No formation energy or thermal conductivity was compared.", "properties": {"density": {"bar": "met", "least_change_taken_as_resolved": "12%"}, "Young's modulus": {"bar": "missed, with an error in a change of 21% (23% among films), against a bar of 11% and 64% for predicting no change", "least_change_taken_as_resolved": "26%"}, "refractive index": {"bar": "missed, with an error in a change of 4.1% among films, against a bar of 3.5% and 19% for predicting no change", "least_change_taken_as_resolved": "7%"}, "dielectric constant κ": {"bar": "missed, with an error in a change of 37% (45% among films), against a bar of 15% and 90% for predicting no change", "least_change_taken_as_resolved": "57%"}, "Tauc gap": {"bar": "missed, with an error in a change of 23%, against a bar of 9% and 39% for predicting no change", "least_change_taken_as_resolved": "26%"}, "mean bond length": {"bar": "missed, with an error in a change of 2.7% among films, against a bar of 2% and 22% for predicting no change", "least_change_taken_as_resolved": "4%"}, "mean coordination number": {"bar": "missed, with an error in a change of 13% (15% among films), against a bar of 10% and 69% for predicting no change", "least_change_taken_as_resolved": "17%"}}}, "atoms_in_the_cell": {"Hf": 8, "O": 71, "Ta": 22}, "density_g_per_cm3": 8.252, "youngs_modulus_gpa": 82.713, "mean_coordination": 5.767, "mean_bond_length_angstrom": 1.994, "formation_energy_ev_per_atom": -3.187, "static_dielectric_constant": 27.362, "refractive_index": 2.144, "tauc_gap_ev": 4.697, "bulk_modulus_gpa": 92.256, "shear_modulus_gpa": 30.621, "electronic_dielectric_constant": 4.416, "hse06_gap_between_levels_at_gamma_ev": 4.642, "failures": [], "structure_from_the_learned_potential": {"cubic_cell_side_angstrom": 10.991, "positions_angstrom": {"Hf": [[5.879, 3.567, 0.681], [4.466, 1.069, 9.072], [5.851, 5.212, 6.047], [4.119, 8.488, 5.155], [0.269, 2.208, 8.33], [2.202, 2.426, 2.949], [8.786, 2.668, 4.936], [7.535, 10.115, 4.705]], "O": [[7.273, 4.162, 1.984], [2.897, 6.562, 1.165], [5.875, 5.322, 10.608], [9.928, 1.872, 10.274], [5.06, 10.104, 2.315], [2.112, 10.877, 7.248], [1.059, 9.286, 10.706], [4.593, 4.563, 1.792], [7.577, 9.642, 1.362], [0.564, 1.887, 1.718], [8.298, 9.376, 6.624], [2.034, 1.657, 9.487], [2.355, 3.524, 1.136], [8.99, 9.154, 3.769], [0.445, 6.565, 10.428], [7.75, 1.318, 0.429], [10.944, 0.14, 8.64], [2.049, 1.441, 4.896], [2.754, 0.631, 2.066], [9.368, 5.198, 3.511], [2.407, 5.567, 3.721], [8.459, 6.09, 10.698], [5.855, 9.217, 8.586], [4.149, 1.67, 7.167], [1.31, 8.864, 2.343], [10.829, 9.596, 6.333], [0.727, 3.608, 3.72], [9.801, 4.157, 5.927], [5.534, 5.745, 4.003], [8.367, 0.761, 5.676], [1.587, 3.106, 7.083], [9.956, 3.998, 0.84], [7.392, 3.433, 9.94], [10.908, 1.141, 6.289], [0.608, 3.845, 9.652], [0.325, 10.614, 3.909], [8.55, 8.601, 9.952], [8.406, 10.749, 8.668], [7.487, 6.933, 2.298], [10.041, 7.004, 7.259], [2.119, 8.671, 5.745], [7.155, 3.765, 4.776], [1.205, 8.493, 8.282], [4.042, 4.392, 6.497], [9.337, 4.866, 8.714], [7.356, 4.446, 7.331], [9.832, 0.03, 1.556], [3.616, 3.124, 4.207], [5.385, 1.862, 1.624], [6.135, 7.951, 0.023], [5.471, 5.536, 8.177], [4.335, 2.714, 10.229], [3.033, 4.925, 9.423], [7.714, 6.22, 5.446], [0.251, 6.735, 4.926], [4.548, 6.937, 6.36], [9.201, 2.028, 7.877], [5.815, 9.408, 5.249], [3.776, 7.605, 9.193], [9.962, 8.179, 1.297], [7.12, 0.472, 3.323], [0.492, 6.255, 1.959], [3.967, 7.895, 3.289], [9.177, 2.338, 3.086], [7.601, 6.906, 8.139], [3.333, 8.899, 0.686], [5.418, 10.739, 10.758], [3.14, 10.216, 4.345], [1.956, 6.257, 7.143], [3.43, 10.298, 9.346], [6.372, 1.316, 8.763]], "Ta": [[0.747, 7.585, 6.599], [8.082, 7.997, 0.761], [8.915, 5.543, 6.791], [1.381, 7.642, 0.795], [7.482, 5.374, 3.346], [7.621, 8.806, 8.358], [6.404, 0.31, 1.583], [10.196, 5.159, 10.401], [3.87, 5.972, 2.747], [0.307, 5.415, 3.575], [1.446, 10.698, 5.511], [3.12, 2.762, 6.049], [10.369, 9.643, 2.6], [4.757, 8.958, 10.337], [1.528, 10.094, 9.059], [7.136, 5.27, 9.292], [9.598, 10.946, 7.069], [2.451, 3.371, 10.33], [9.847, 2.023, 1.295], [3.644, 6.13, 8.098], [8.1, 1.61, 9.468], [3.226, 9.91, 2.432]]}}, "structure_relaxed_by_dft": {"cubic_cell_side_angstrom": 10.961, "positions_angstrom": {"Hf": [[5.863, 3.525, 0.665], [4.495, 1.018, 8.997], [5.87, 5.181, 6.038], [4.089, 8.459, 5.178], [0.235, 2.23, 8.272], [2.225, 2.431, 2.931], [8.899, 2.635, 4.986], [7.481, 10.094, 4.697]], "O": [[7.29, 4.064, 1.958], [2.884, 6.523, 1.198], [5.864, 5.294, 10.596], [9.897, 1.884, 10.23], [5.026, 10.056, 2.283], [2.038, 10.936, 7.229], [1.028, 9.328, 10.727], [4.621, 4.553, 1.799], [7.548, 9.617, 1.329], [0.583, 1.922, 1.687], [8.259, 9.357, 6.59], [1.942, 1.573, 9.492], [2.394, 3.529, 1.124], [8.937, 9.134, 3.75], [0.486, 6.56, 10.388], [7.706, 1.332, 0.431], [10.859, 0.171, 8.567], [2.071, 1.454, 4.863], [2.722, 0.615, 2.051], [9.358, 5.184, 3.495], [2.399, 5.591, 3.764], [8.453, 6.084, 10.66], [5.824, 9.207, 8.543], [4.162, 1.647, 7.1], [1.304, 8.83, 2.371], [10.781, 9.592, 6.311], [0.75, 3.598, 3.735], [9.875, 4.193, 5.935], [5.549, 5.684, 4.009], [8.308, 0.757, 5.649], [1.615, 3.1, 7.09], [9.929, 4.0, 0.843], [7.354, 3.405, 9.898], [10.804, 1.216, 6.194], [0.613, 3.839, 9.616], [0.301, 10.607, 3.9], [8.535, 8.577, 9.918], [8.373, 10.717, 8.639], [7.45, 6.864, 2.266], [10.0, 7.028, 7.34], [2.102, 8.681, 5.757], [7.241, 3.731, 4.78], [1.204, 8.571, 8.288], [4.019, 4.4, 6.504], [9.319, 4.838, 8.694], [7.384, 4.428, 7.304], [9.806, 0.04, 1.532], [3.637, 3.167, 4.179], [5.306, 1.841, 1.616], [6.113, 7.911, 0.0], [5.473, 5.463, 8.159], [4.315, 2.64, 10.171], [3.037, 4.855, 9.381], [7.705, 6.214, 5.428], [0.216, 6.752, 4.967], [4.559, 6.906, 6.354], [9.143, 2.045, 7.824], [5.763, 9.412, 5.269], [3.772, 7.541, 9.165], [9.941, 8.147, 1.29], [7.082, 0.461, 3.298], [0.504, 6.252, 1.985], [3.989, 7.869, 3.308], [9.207, 2.306, 3.116], [7.563, 6.878, 8.098], [3.29, 8.849, 0.67], [5.385, 10.703, 10.705], [3.132, 10.199, 4.342], [1.925, 6.269, 7.158], [3.425, 10.239, 9.262], [6.371, 1.302, 8.677]], "Ta": [[0.718, 7.619, 6.65], [8.05, 7.951, 0.755], [8.914, 5.557, 6.772], [1.378, 7.628, 0.798], [7.475, 5.286, 3.324], [7.596, 8.78, 8.331], [6.362, 0.301, 1.569], [10.195, 5.151, 10.368], [3.874, 5.95, 2.765], [0.322, 5.418, 3.617], [1.444, 10.683, 5.483], [3.123, 2.758, 6.015], [10.327, 9.618, 2.588], [4.721, 8.907, 10.282], [1.498, 10.179, 9.107], [7.126, 5.248, 9.266], [9.543, 10.924, 7.027], [2.445, 3.305, 10.293], [9.819, 2.031, 1.302], [3.636, 6.06, 8.053], [8.081, 1.602, 9.441], [3.19, 9.864, 2.432]]}}, "run_times": ["melt and quench on the learned potential PET-MAD-S 1.6 (with VASP's single points, to correct its pressure), 6 runs (98 to 101 atoms): 5,950 to 6,920 s each on 4 vCPUs (AMD EPYC).", "r²SCAN+rVV10 relaxation in VASP, 6 runs (98 to 101 atoms): 544 to 2,208 s each on 16 vCPUs (AMD EPYC, Intel Xeon).", "r²SCAN response to a field in VASP, 4 runs (98 to 101 atoms): 1,351 to 2,554 s each on 16 vCPUs (AMD EPYC, Intel Xeon).", "r²SCAN+rVV10 force constants in VASP, 4 runs (98 to 101 atoms): 688 to 863 s each on 16 vCPUs (AMD EPYC).", "r²SCAN+rVV10 elastic constants in VASP, 6 runs (98 to 101 atoms): 892 to 2,229 s each on 16 vCPUs (AMD EPYC, Intel Xeon).", "HSE06 levels in VASP, 4 runs (98 to 101 atoms): 220 to 364 s each on 16 vCPUs (AMD EPYC, Intel Xeon).", "r²SCAN optical spectrum in VASP, 4 runs (98 to 101 atoms): 590 to 895 s each on 16 vCPUs (AMD EPYC)."]}